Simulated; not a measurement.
{"formula": "K3PtH5", "space_group": "P4/mbm", "property": "orbital make-up of the electronic states", "method": {"name": "r²SCAN, with Löwdin's projections of the states", "program": "our DFT code", "known_error": "In our tests on 61 crystals, our DFT code and VASP agreed within 0.05 eV on a centre and 1 point on a share nine times in ten, but another choice of orbitals often changes a share by 10 to 60% of itself, and typically moves a centre by 0.1 eV, or by 0.3 for an early metal's d and 0.7 for a metal's p."}, "notes": ["Our DFT code projects the states on free atoms' orbitals, made orthogonal by Löwdin's method, and our own script averages over energy, so counts and shares are approximate.", "A shell's centre is the mean energy of the middle 80% of its filled states, over all its element's atoms, and its marks are the means around their 10% and 90% points. Its count includes its share of the bonds, so a formally empty shell has one too.", "Energies are from the valence-band top, and states are counted down to −12 eV, or −17 for K 3p. A shell may have gaps between its marks, so its centre is a mean and needn't be a level. Weight in a distant band can pull a mark far out, and the centre too.", "The shares of the highest filled and the lowest empty state are means over any states that are degenerate with them. Those within 0.3 eV can differ, since a flatter band nearby can outweigh that state.", "These states are calculated without spin–orbit coupling, which would split Pt 5d.", "The remaining notes are on the crystal's structure and ground state.", "The gap in r²SCAN is typically 20 to 30% too narrow, by our tests."], "caution": "Some of these results are doubtful; see the notes after them.", "values": {"filled_shells": {"K 3p": {"electrons_per_atom": 6.0, "centre_eV": -12.97, "lower_mark_eV": -13.2, "upper_mark_eV": -12.8}, "Pt 5d": {"electrons_per_atom": 9.1, "centre_eV": -1.36, "lower_mark_eV": -4.8, "upper_mark_eV": -0.5}, "H 1s": {"electrons_per_atom": 1.4, "centre_eV": -1.98, "lower_mark_eV": -5.3, "upper_mark_eV": -0.3}}, "shares_within_0.3_eV_of_the_valence_band_top_percent": {"H 1s": 83, "Pt 5d": 4, "the rest": 13}, "shares_within_0.3_eV_of_the_conduction_band_bottom_percent": {"H 1s": 8, "Pt 5d": 1, "the rest": 91}, "shares_of_the_highest_filled_state_percent": {"H 1s": 95, "the rest": 5}, "shares_of_the_lowest_empty_state_percent": {"H 1s": 6, "Pt 5d": 1, "the rest": 93}}, "structure": {"cell": {"a": 7.356, "c": 5.719}, "sites": [["K", "2a", 0, 0, 0], ["K", "4h", 0.1833, 0.6833, 0.5], ["Pt", "2d", 0, 0.5, 0], ["H", "2b", 0, 0, 0.5], ["H", "8k", 0.3869, 0.8869, 0.2011]], "relaxed_in": "r²SCAN", "starting_structure": "a calculated one from the Materials Project"}, "ground_state": {"method": "r²SCAN", "program": "our DFT code", "energy_above_hull_meV_per_atom": 4, "magnetic_order": "none"}, "notes_on_the_results": {"notes": ["The highest energy at which K 3p holds most of the states is −12.69 eV, and the next band begins 6.95 eV above that.", "The rest of the states lies in shells that aren't named, such as most elements' outer s, or in no orbital, as between the atoms. At the conduction-band bottom it is so large that the named shells are a poor description. Most metals' empty p shells aren't projected on, so their neighbours' counts and shares take in part of that weight."]}, "run_times": {"this_property": ["Our DFT code, r²SCAN single point with density of states (18 atoms, 80 k-points, 640-point k-mesh for the density of states): 15 s on 16 vCPUs (AMD EPYC)."]}}